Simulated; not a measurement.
{"formula": "Co4B3", "space_group": "Pnma", "property": "magnetic ground state among collinear orders", "method": {"name": "r²SCAN", "program": "dft", "known_error": "On metals of V to Ni other than oxides and halides in our tests, it told rightly whether a magnet has a net moment or is an antiferromagnet in 82 of 96, made strong magnets' net moments 14% too large on average, and gave moments to 13 of 22 that have no magnetic order. Its competing phases and elements may have used any of our builds. Put on one zero, their energies agreed within 0.13 meV per atom in nine of ten, but about one magnetic run in fifty ended in another state."}, "notes": ["The moments are spins alone, and a site's is that within a sphere whose radius is about 0.4 of its atom's shortest bond.", "A label such as Co1 counts that element's sites, in the structure's order.", "Moments that are too large can reverse the polarisation's sign, as they do in iron.", "r²SCAN puts the magnetic metals Cr, Fe and Co too low in energy beside many of their compounds, so one that has been made can seem unstable, most of all where that element is among its competing phases.", "In our tests r²SCAN made most magnetic metals' net moments too large, a few by over half. A weak moment can be several times too large, and even a large one may not be real."], "caution": "Some of these results are doubtful; see the notes after them.", "values": {"magnetic_order": "ferromagnetic", "kind_of_order_is_decided_in_this_method": true, "net_moment_μB_per_formula_unit": 3.19, "magnetisation_T": 0.65, "site_moments_μB": {"Co1": 0.26, "Co2": 1.2, "Co3": 0.86, "Co4": 1.1, "B2": -0.06}, "spin_polarisation_at_fermi_level_percent": -69, "list_of_orders": [{"order": "parallel spins", "energy_meV_per_magnetic_atom": 0}, {"order": "spins opposed in none of the Co3–Co4 pairs at 2.44 Å and all of the Co4–Co4 pairs at 3.80 Å (0.8 to 1.3 μB on only 3/4 of the Co)", "energy_meV_per_magnetic_atom": 12.3}, {"order": "spins opposed in half of the Co3–Co4 pairs at 2.44 Å and half of the Co4–Co4 pairs at 3.80 Å (0.9 to 1.3 μB on only 3/4 of the Co)", "energy_meV_per_magnetic_atom": 19.8}, {"order": "spins opposed in all of the Co3–Co4 pairs at 2.44 Å, none of the Co1–Co3 pairs at 2.47 Å and none of the Co4–Co4 pairs at 3.80 Å", "energy_meV_per_magnetic_atom": 35}]}, "structure": {"cell": {"a": 11.658, "b": 3.108, "c": 6.268}, "sites": [["Co", "4c", 0.05, 0.25, 0.2504], ["Co", "4c", 0.1256, 0.25, 0.6515], ["Co", "4c", 0.2988, 0.25, 0.8722], ["Co", "4c", 0.3516, 0.25, 0.4827], ["B", "4c", 0.0244, 0.25, 0.9306], ["B", "4c", 0.2379, 0.25, 0.1827], ["B", "4c", 0.4598, 0.25, 0.9732]], "relaxed_in": "r²SCAN", "starting_structure": "a guess, made by putting other elements into another crystal's structure, and relaxing or resizing it with learned potentials"}, "ground_state": {"method": "r²SCAN", "program": "dft", "energy_above_hull_meV_per_atom": 72}, "notes_on_the_results": {"notes": ["By their coarse meshes of k-points, the list's energies can be several meV off.", "The polarisation is averaged over about 0.1 eV, and is negative since it favours the minority spin.", "This is the lowest state found from 33 collinear starts. The list's distances and energies, per magnetic atom, are from rougher runs with fewer k-points, on the structure relaxed from parallel spins. With the two compared states relaxed and with the full k-points, the best other state (spins opposed in half of the Co3–Co4 pairs at 2.44 Å and half of Co4–Co4 at 3.80 Å) lies 10.3 meV per magnetic atom higher. The list leaves out further states, from +24 up. The atoms that count as magnetic here are 3/4 of the Co."]}}